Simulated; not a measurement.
{"step": "Si2Cl6* → SiCl2SiCl3* + Cl*", "covered_by": "Si*, 21 in the cell, or 13.7 a nm²", "face": "NbSi₂(10-12)", "about": "Part of a network of reactions for the thermal atomic layer deposition of NbSi2 on itself. The slab was cut from the crystal at rev-vdW-DF2's lattice (a = 4.810, c = 6.607 Å), and is 7.6 Å thick, with its lowest 52% of atoms held and Si outermost. In rev-vdW-DF2 it had the lowest surface energy, by only 1 to 3%, of 24 endings of 6 low-index faces that aren't polar, each in its smallest cell, at chemical potentials midway between those of the film's equilibria with its two neighbouring solids. In rev-vdW-DF2's tests of this slab with Cl, CO and an adatom, a finer k-mesh than the energies' moved an energy of adsorption by up to 0.006 eV (0.5%), a wider cell (where the site was the same) by 0.01 eV (1.0%), and more held layers by 0.03 eV (2.5%), where the percentages are of those energies' mean size.", "method": "Plane-wave PAW DFT in our DFT code. rev-vdW-DF2 made the structures and vibrations, from starts that learned potentials proposed, and r²SCAN+rVV10, optB88-vdW and RPBE are single points on those structures. optB88-vdW is close kin to rev-vdW-DF2, so their agreement shows little. RPBE has no dispersion, so it binds large fragments too weakly, to the slab and to each other. A star marks what is adsorbed. Energies are electronic, with no zero-point energy unless they say so. PET-MAD ran with D3 dispersion. The slab is Nb27Si60, with its lowest 45 atoms held, in a cell of 1.53 nm² by 30 Å, with a dipole correction. Its k-mesh is 2×2 shifted for structures and 3×3 shifted for energies, which are extrapolated from a Gaussian smearing of 0.2 eV. Each energy had a search for lower electronic states. rev-vdW-DF2's also tested for a magnet, and the other methods have spin only where it found one. In a bond or a structure the slab's atoms are marked (s) and the layer's (l), and z is from the slab's highest atom under the layer alone. Atoms count as bonded within 1.22 times the sum of their covalent radii plus 0.1 Å, and hollows of different stacking aren't told apart. Wavenumbers are with the slab held still, so by the reduced mass the stretch of a bond to one of its atoms is too low, by up to about half where that atom is much the lighter. The layer is held still too, so the stretch of a heavy atom's bond to one of its light atoms can be several times too low. The layer serves as the surface. Its atoms stay near their places in the lowest arrangement found in which all touch the slab, and none of the slab's moves by over about 1.8 Å. Each energy is taken against that layer alone. Whatever the equation names is added to the whole layer. Whether such a layer would form, or last at a process's temperature, isn't tested here. Each reactant and product is at its lowest found, in a cell of its own with the whole layer. But Si2Cl6* was sought by landing the free molecule, so a lower form may lie behind a barrier. A path may pass through such a form, and the values still count from the given one.", "the_layer_alone_in_rev-vdW-DF2": {"copies_by_their_bonds": {"Si to 1 Nb and 1 Si": 9, "Si to 1 Si": 4, "Si to 2 Nb and 2 Si": 2, "Si to 1 Nb and 3 Si": 2, "Si to 1 Nb and 2 Si": 2, "Si to 2 Nb and 1 Si": 1, "Si to 2 Si": 1}, "contacts_of_bonding_length_between_copies": {"Si–Si": 29}}, "search": "The learned potential PET-MAD began 18 scans and 40 guesses with the bonds half made, and refined the lowest. DFT tried 2 of its lowest paths, and a lower one may exist. Moves between sites are taken to be faster than the step.", "known_errors": ["Against 15 barriers of small molecules on Ru, Rh, Ir and NiAl, derived from measurements (three are those of functionals that match molecular beams, one of them RPBE), the mean absolute error was 0.41 eV (46% of the mean size) in rev-vdW-DF2, 0.50 (55%) in r²SCAN+rVV10, 0.35 (39%) in optB88-vdW and 0.16 (18%) in RPBE. On average rev-vdW-DF2 put the 7 from the gas 0.56 eV (77%) too low, the 5 splittings on the surface 0.29 eV (31%) too low and the 3 recombinations 0.28 eV (22%) too high. In rev-vdW-DF2, 29 differences between them of over 0.2 eV (0.87 on average) were 58% off, and 86% had the right sign. So rev-vdW-DF2 missed our pass mark (0.2 eV and 25%, with differences under 50% off and 85% right in sign). RPBE met it. Trends between faces are barely tested. No measured case had a halogen, a precursor or a large ligand, or was on Mo or a silicide.", "That check is of clean faces. Among spectators only two values were checked, water's binding among O on Ru and CO's barrier to burning among O on Rh (with 0.44 of a layer, against the measured 0.5), and the mean absolute error was 0.18 eV (20% of the mean size) in rev-vdW-DF2, 0.33 (37%) in r²SCAN+rVV10, 0.18 (21%) in optB88-vdW and 0.27 (30%) in RPBE. These are too few for a pass.", "A lower arrangement may exist. A fragment that is no step's reactant has seldom had such a start.", "Of 161 random states and tops on covered faces, a search twice as long from another seed found one lower by over 0.1 eV for 29 (18%), by 1.12 eV at most, and only a higher one for 25. It found one for 1 of the 2 that had none.", "In 14 random cases with no spin in the narrower cells, VASP's r²SCAN+rVV10 gave the saddles' heights over their two ends within 0.008 eV of this program's on average (1.0% of their mean size), and 0.04 eV at worst."], "outcome": "The top is a saddle that was converged on DFT's forces, with a negative curvature along its mode. DFT relaxations from its two sides gave the structures before and after it. Those could stop at 0.05 eV/Å, so either may be a shelf and no true minimum.", "top_above_the_reactants_eV": {"covered": {"rev-vdW-DF2": 0.23, "r²SCAN+rVV10": 0.29, "optB88-vdW": 0.23, "RPBE": 0.54, "range": "0.31 eV, 96% of their mean size (0.06 eV without RPBE)"}, "clean": {"rev-vdW-DF2": 0.29, "r²SCAN+rVV10": 0.4, "optB88-vdW": 0.33, "RPBE": 0.71}}, "top_above_the_free_molecule_eV": {"covered": {"rev-vdW-DF2": -0.38, "r²SCAN+rVV10": -0.3, "optB88-vdW": -0.56, "RPBE": 0.93, "range": "1.49 eV, 275% of their mean size (0.26 eV without RPBE)", "signs": "differ, but only by RPBE's"}, "clean": {"rev-vdW-DF2": -0.23, "r²SCAN+rVV10": -0.14, "optB88-vdW": -0.34, "RPBE": 1.14}}, "rise_of_the_top_from_the_clean_face_eV": {"rev-vdW-DF2": -0.15, "r²SCAN+rVV10": -0.16, "optB88-vdW": -0.22, "RPBE": -0.21, "range": "0.07 eV, 38% of their mean size (0.07 eV without RPBE)", "signs": "agree"}, "rates": {"about": "By transition-state theory, at kT/h over the highest in free energy of the top and the two sides, with no tunnelling, diffusion or count of equivalent paths. Where two fragments meet, a constant is per site, and is to be multiplied by both coverages. The adsorbate's atoms vibrate harmonically on a rigid slab, with imaginary modes and those under 50 cm⁻¹ raised to that, which understates the entropy of what is loosely bound. They leave out the layer's own vibrations and the entropy of its arrangements. The products apart have no energy here, so no rise to them is counted.", "°C": [200, 300, 400], "forward": {"rev-vdW-DF2_zero_point_change_to_the_top_eV": -0.03, "rev-vdW-DF2_prefactor_over_the_top_at_300_°C_per_s": "7.8e+11", "log10_rate_constant_per_s": {"rev-vdW-DF2": [9.7, 10.1, 10.4], "r²SCAN+rVV10": [9.0, 9.5, 9.9], "optB88-vdW": [9.7, 10.1, 10.4], "RPBE": [6.4, 7.4, 8.1], "range": [3.3, 2.7, 2.3], "range_without_RPBE": [0.7, 0.6, 0.5]}}, "from_the_gas": {"about": "Of an ideal gas that is trapped at every collision, and then either leaves or takes this step, on 15 sites a nm².", "collisions_per_site_and_s_at_10_Pa": [4900.0, 4500.0, 4100.0], "log10_chance_per_collision": {"rev-vdW-DF2": [-1.4, -1.9, -2.2], "r²SCAN+rVV10": [-2.2, -2.6, -2.8], "optB88-vdW": [-0.1, -0.5, -1.0], "RPBE": [-15.3, -13.4, -12.0], "range": [15.2, 12.9, 11.0], "range_without_RPBE": [2.1, 2.1, 1.8]}}}, "in_rev-vdW-DF2": {"apart": {"Si2Cl6*": "no bond to the slab", "Cl*": "Cl to 1 Si"}, "along_the_path": {"before": {"eV_against_the_top_on_the_structures_mesh": -0.19, "parting_Si5–Cl6_Å": 2.06, "bonded": "no bond to the slab"}, "top": {"eV_against_the_top_on_the_structures_mesh": 0.0, "parting_Si5–Cl6_Å": 2.21, "bonded": "Si to 1 Si"}, "after": {"eV_against_the_top_on_the_structures_mesh": -1.21, "parting_Si5–Cl6_Å": 3.74, "bonded": "Si to 1 Si; Cl to 1 Si"}}, "at_the_top": {"bonds_to_the_slab_Å": {"Si5–Si(l)": [2.59]}, "own_bonds_Å": {"Cl1–Si2": 2.09, "Si2–Cl3": 2.09, "Si2–Cl4": 2.05, "Si2–Si5": 2.4, "Si5–Cl6": 2.21, "Si5–Cl7": 2.12, "Si5–Cl8": 2.09}, "bader_charge_e": -0.46, "bader_charges_e": {"Cl1": -0.73, "Si2": 1.93, "Cl3": -0.73, "Cl4": -0.71, "Si5": 1.93, "Cl6": -0.69, "Cl7": -0.71, "Cl8": -0.74}, "work_function_eV": {"the_layer_alone": 4.68, "with_it": 5.41}, "wavenumbers_cm-1": "42i 16 23 25 37 59 65 79 104 113 121 141 169 177 186 204 235 271 363 430 481 496 513 562", "structure_Å": "Cl1 0.00 0.00 5.14; Si2 1.98 0.44 5.66; Cl3 2.44 2.24 4.69; Cl4 1.99 0.87 7.67; Si5 3.34 -1.34 4.78; Cl6 3.47 -3.34 3.85; Cl7 3.50 -2.21 6.71; Cl8 5.20 -0.46 4.41; Si(l) 2.21 -0.84 2.50"}}, "notes": ["Si2Cl6* is taken as it lands from the gas, with no full bond from its Si to the slab. A form with one may be much lower, and may be the one in which it lands on another face.", "The two faces' tops are bound in unlike ways, so their difference includes a change of path.", "In RPBE the reactant lies above the free molecule at this structure, so barriers and rates from that state mean little there."], "notes_on_the_results": {"doubts": ["Cl* moves an atom of the slab or the layer by 1.18 Å, so it doesn't simply lie on the face as that was cut."]}, "run_times": ["a search for a fragment's layers with the learned potential PET-MAD (120 atoms): 4,608 s on 16 vCPUs (AMD EPYC).", "anneals by molecular dynamics, and relaxations with a learned potential, and not DFT (108 atoms): 109 s on one shared H100.", "relaxations with a learned potential, and not DFT (108 atoms): 1 s on one shared H100.", "rev-vdW-DF2 relaxation of a slab in our DFT code, 4 runs (108 atoms): 69 to 102 s each on 16 vCPUs (AMD EPYC).", "rev-vdW-DF2 single point on a slab in our DFT code, with a search for lower electronic states, 4 runs (108 to 116 atoms): 62 to 359 s each on 16 vCPUs (AMD EPYC, Intel Xeon).", "a search for a fragment's poses with the learned potential PET-MAD (116 atoms): 1,005 s on 16 vCPUs (Intel Xeon).", "a search for a step's saddles with the learned potential PET-MAD (116 atoms): 1,931 s on 16 vCPUs (AMD EPYC).", "rev-vdW-DF2 search for a saddle and its ends in our DFT code, with the learned potential PET-MAD choosing the steps (116 atoms): 1,302 s on 16 vCPUs (Intel Xeon).", "r²SCAN+rVV10 single point on a slab in our DFT code, with a search for lower electronic states, 2 runs (108 to 116 atoms): 301 to 335 s each on 16 vCPUs (Intel Xeon).", "optB88-vdW single point on a slab in our DFT code, with a search for lower electronic states, 2 runs (108 to 116 atoms): 60 to 78 s each on 16 vCPUs (AMD EPYC, Intel Xeon).", "RPBE single point on a slab in our DFT code, with a search for lower electronic states, 2 runs (108 to 116 atoms): 56 to 68 s each on 16 vCPUs (AMD EPYC, Intel Xeon).", "rev-vdW-DF2 force constants of an adsorbate by finite differences in our DFT code, 2 runs (116 atoms): 408 to 612 s each on 16 vCPUs (AMD EPYC)."]}